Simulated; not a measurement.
{"formula": "Ba3Ni2Ga9", "space_group": "Immm", "property": "electric field gradients and quadrupole couplings", "method": {"name": "r²SCAN", "program": "our DFT code", "known_error": "In our tests on 74 crystals, 83 quadrupole couplings of various elements lay typically 10% from the measured ones, and within 25% four times in five, though small ones can be far off."}, "notes": ["The gradients are for atoms at rest. Vzz is the tensor's principal value of largest size. A coupling is the size of eQVzz/h, for the isotope's tabulated quadrupole moment Q (Stone, IAEA, INDC(NDS)-0833, 2021). A site's number counts its element's sites in the structure's order.", "The gradient at Ni is less sure than the known error says. In our repeats of gradients over 0.3 × 10²¹ V/m² that passed our other checks, our DFT code's and VASP's sizes differed by over a quarter at 17 of 48 sites of Ni and 12 of 44 of Ir, against 4% of all others."], "caution": "Some of these results are doubtful; see the notes after them.", "structure": {"cell": {"a": 4.245, "b": 11.681, "c": 12.355}, "sites": [["Ba", "2a", 0, 0, 0], ["Ba", "4i", 0, 0, 0.2935], ["Ni", "4h", 0, 0.2168, 0.5], ["Ga", "2d", 0.5, 0, 0.5], ["Ga", "8l", 0, 0.2988, 0.1084], ["Ga", "8l", 0, 0.3157, 0.329]], "relaxed_in": "r²SCAN", "starting_structure": "a calculated one from the Alexandria database"}, "values": {"sites": {"Ba1": {"Vzz_1e21_V_per_m2": 11.6, "asymmetry": 0.82, "isotope": "137Ba", "quadrupole_coupling_size_MHz": 66.3, "highest_NQR_line_MHz": 36.7}, "Ba2": {"Vzz_1e21_V_per_m2": 11.2, "asymmetry": 0.18, "isotope": "137Ba", "quadrupole_coupling_size_MHz": 64.0, "highest_NQR_line_MHz": 32.2}, "Ni": {"Vzz_1e21_V_per_m2": 0.57, "asymmetry": 0.39, "isotope": "61Ni", "quadrupole_coupling_size_MHz": 2.23, "highest_NQR_line_MHz": 1.14}, "Ga1": {"Vzz_1e21_V_per_m2": -10.3, "asymmetry": 0.72, "Vzz_axis": "along c", "isotope": "69Ga", "quadrupole_coupling_size_MHz": 42.6, "highest_NQR_line_MHz": 23.1}, "Ga2": {"Vzz_1e21_V_per_m2": -6.52, "asymmetry": 0.56, "Vzz_axis": "along a", "isotope": "69Ga", "quadrupole_coupling_size_MHz": 27.0, "highest_NQR_line_MHz": 14.2}, "Ga3": {"Vzz_1e21_V_per_m2": -8.13, "asymmetry": 0.14, "Vzz_axis": "towards a neighbouring Ni", "isotope": "69Ga", "quadrupole_coupling_size_MHz": 33.6, "highest_NQR_line_MHz": 16.9}}}, "ground_state": {"method": "r²SCAN", "program": "our DFT code", "energy_above_hull_meV_per_atom": 112, "magnetic_order": "none"}, "notes_on_the_results": {"notes": ["By Löwdin's projections, Ga1's p orbital along the axis of Vzz holds 0.78 electrons, and the two across it 0.61 each on average; Ga2's p orbital along the axis of Vzz holds 0.83 electrons, and the two across it 0.70 each on average; Ga3's p orbital along the axis of Vzz holds 0.78 electrons, and the two across it 0.64 each on average. These counts move charge from anions to cations, so they compare only between sites with like neighbours, and to about 0.03 electron. In our tests an imbalance of under 0.2 electron followed the gradient poorly.", "At Ba1, Ba2 and Ni, a coarser mesh of k-points may change the gradient by up to a quarter, or by 0.04 × 10²¹ V/m² where it is small.", "Where the asymmetry is near 1, Vzz's sign and axis say little."]}, "run_times": {"this_property": ["Our DFT code, r²SCAN single point with electric field gradients, 2 runs (14 atoms): 15 s (288 k-points) and 29 s (640 k-points) on 16 vCPUs (Intel Xeon).", "Our DFT code, r²SCAN single point (14 atoms, 288 k-points): 13 s on 16 vCPUs (AMD EPYC).", "Together these used 15 vCPU-minutes."]}}